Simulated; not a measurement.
{"material": "amorphous SiO₂/largely crystalline HfO₂ with an oxide layer of 75% Ba and 25% Sr", "family": "dipole layers between amorphous silica and largely crystalline hafnia", "design": {"dopant": "Sr", "codopant": "Ba", "share": 75}, "added_cations_1e14_per_cm2": {"Ba": 5.44, "Sr": 1.81}, "method": "Learned potentials made this structure. NEP89 quenched the two films, and PET-MAD relaxed them, and then, with every mass set to 25 u, melted the middle of the stack at 5000 K, held it at 3200 K for 4.5 ps, cooled it to 1400 K in 9 ps and then to 100 K, and relaxed it. r²SCAN at 500 eV (PAW, Γ point, dipole correction) then relaxed it for up to 12 steps, towards 0.12 eV/Å. Atoms tagged 0 stayed where the potentials put them, and those tagged 2 moved as one body. The undoped stacks' and crystalline oxides' values were calculated beforehand in the DFT code, with the same PAW files. A threshold shift is the vacuum step of a blank, which is the same stack with a layer of HfO₂, less this stack's.", "check_against_measurements": "This method missed its check: for six elements, differences between mean shifts were 0.32 V off, where 0.25 was allowed and predicting no change gives 0.44. That supports a large change's direction, and not its size. The other quantities are unchecked. No measured shift was compared for Ba. Measured with Sr alone, in other stacks: the most negative of five caps of unknown dose (Kirsch et al., Applied Physics Letters, 2008), whose shifts were 0.25 to 0.6 V in size (Sivasubramani et al., VLSI Symposium 2007).", "limits": "There is no silicon channel, gate metal or fixed charge, and the layer was put at the interface by hand. The potentials have no explicit long-range electrostatics. PET-MAD's energies favour large dipoles more than r²SCAN's do, so it probably exaggerates differences between layers. The slab's free faces can set its gap. The melt's height is fixed by an assumed volume for each oxide, which the added thickness mostly repeats.", "note": "This is one small glass. Its step scatters from glass to glass by 0.6 to 1.2 V, depending on the layer, so only the mean of many is a prediction. A state's shares are as the DFT code divides it among the atoms, and another division would give other shares.", "zero_of_the_shifts": "The blank only adds HfO₂ to HfO₂, which should shift nothing, yet its vacuum step lies 0.26 ± 0.05 V from that of the stack with no layer, for an unknown cause. So the zero of these shifts is unsure by about that much, and those from the blank were mostly more negative than the measured ones.", "threshold_shift_of_all_cells_V": {"mean": -1.369, "standard_error": 0.078, "cells": 128, "mean_from_the_stack_with_no_layer": -1.104}, "r2SCAN": {"vacuum_step_hafnia_less_silica_eV": -0.925, "slab_gap_eV": 3.978, "highest_filled_state_shares": {"O": 0.94, "Si": 0.01, "Hf": 0.01, "Sr": 0.01, "Ba": 0.03}, "lowest_empty_state_shares": {"O": 0.4, "Si": 0.0, "Hf": 0.6, "Sr": 0.0, "Ba": 0.0}, "threshold_shift_V": -0.489, "largest_force_left_eV_per_angstrom": 0.102, "dopants": {"Ba": {"effective_coordination_number": 5.18, "oxygen_bond_angstrom": 2.696, "share_of_its_oxygens_on_Si": 0.41, "share_of_its_oxygens_on_Hf": 0.63}, "Sr": {"effective_coordination_number": 5.44, "oxygen_bond_angstrom": 2.581, "share_of_its_oxygens_on_Si": 0.58, "share_of_its_oxygens_on_Hf": 0.5}}, "Si_O_Si_bridges": 44, "oxygens_on_one_Si": 8, "O_O_bonds": 0}, "structure_from_the_learned_potentials": {"cell_angstrom": [10.5, 10.5, 30.0], "elements": "O O O O O Si Si O Si Si Si O Si Si O O O Si O Si Si O O Si Si Si O O O O O Si O O O O O O O O Si O O O Si O O O O O O O O Si O O O Si Si O Si Si Si O Si O Si O O O O O Hf O O O Hf O Hf O O O O O O O Hf O O O Hf Hf O O O O Hf O O O O O O Hf Hf O Hf O Hf O O Hf O O Hf Hf O O Hf O Hf O Hf O Hf O Hf O O Hf O Hf O O Hf O O O O O O O Hf Hf O O Sr Ba Ba O O Ba O O Sr Ba Ba O O Ba", "tags": "1010110000001111001011010011000100110011101000010101110010110100101101102112222212121122122122212121111111122221112221122112111222121212212112111111111111111111", "positions_angstrom": [[7.806, 7.106, 12.015], [6.463, 9.793, 5.476], [1.446, 6.486, 12.94], [7.145, 3.904, 5.857], [5.569, 3.357, 13.779], [9.311, 1.014, 9.21], [5.062, 9.721, 6.314], [4.737, 3.018, 6.4], [2.286, 0.317, 6.394], [1.471, 7.931, 7.663], [6.609, 5.971, 8.749], [3.157, 4.156, 8.13], [4.269, 3.426, 12.882], [2.128, 5.328, 12.139], [1.197, 8.218, 9.232], [3.018, 2.556, 13.563], [5.326, 6.929, 8.375], [5.747, 4.28, 6.592], [4.125, 8.653, 15.241], [3.699, 2.698, 7.59], [0.338, 9.014, 10.328], [0.197, 2.515, 14.169], [3.79, 0.089, 5.758], [1.405, 2.573, 13.14], [8.681, 3.822, 6.425], [6.807, 9.943, 8.743], [1.359, 9.242, 11.576], [3.678, 4.958, 12.719], [4.597, 8.189, 6.204], [6.177, 4.528, 8.143], [0.676, 4.201, 8.769], [3.776, 1.936, 10.296], [8.748, 3.639, 8.045], [8.982, 10.395, 5.537], [2.348, 5.404, 10.484], [6.731, 5.692, 10.317], [1.889, 9.407, 7.105], [8.011, 6.479, 8.029], [9.546, 2.416, 10.045], [9.504, 8.186, 10.693], [2.152, 4.206, 9.416], [4.516, 2.015, 8.809], [3.389, 0.466, 10.933], [9.978, 0.842, 7.753], [9.97, 1.032, 6.137], [5.452, 10.163, 7.853], [8.366, 7.775, 5.714], [2.381, 2.746, 10.112], [2.732, 6.909, 7.411], [1.211, 1.231, 12.225], [0.962, 0.732, 5.53], [2.847, 0.398, 16.024], [7.677, 0.779, 9.21], [2.806, 9.53, 15.084], [9.45, 2.54, 5.778], [2.49, 1.681, 7.267], [8.121, 9.752, 12.395], [7.912, 9.303, 6.055], [8.013, 8.617, 11.292], [6.898, 8.974, 10.088], [9.066, 6.73, 6.769], [7.998, 5.561, 11.345], [4.341, 6.862, 7.065], [4.889, 5.607, 6.16], [2.26, 0.008, 12.058], [9.337, 5.275, 6.087], [9.685, 3.899, 9.337], [2.897, 10.127, 13.493], [0.046, 7.358, 7.099], [4.639, 2.719, 11.43], [7.925, 4.584, 12.591], [7.828, 9.237, 7.689], [9.645, 9.396, 22.984], [3.548, 3.749, 18.484], [4.487, 9.418, 20.745], [0.258, 0.646, 22.704], [6.976, 7.646, 24.075], [5.825, 2.396, 24.514], [4.386, 2.394, 22.994], [3.017, 9.388, 24.457], [1.894, 9.481, 20.406], [0.573, 5.896, 24.52], [9.181, 4.09, 18.618], [5.826, 5.899, 24.514], [6.065, 6.2, 16.621], [9.571, 2.34, 20.822], [6.977, 4.147, 24.08], [3.016, 5.891, 24.468], [6.671, 8.056, 19.014], [0.258, 4.144, 22.707], [9.642, 2.396, 22.987], [3.034, 7.798, 20.324], [2.98, 0.644, 22.509], [5.505, 4.144, 22.698], [3.017, 2.387, 24.473], [0.741, 5.81, 17.046], [9.644, 5.896, 22.983], [8.381, 6.642, 15.348], [0.573, 2.394, 24.524], [1.427, 7.033, 19.507], [7.028, 2.56, 20.207], [4.074, 0.591, 18.548], [8.961, 9.187, 16.556], [2.954, 1.983, 17.359], [0.089, 5.779, 18.859], [8.991, 7.078, 18.477], [7.909, 0.246, 17.059], [5.507, 7.642, 22.689], [4.388, 5.892, 22.994], [2.983, 7.632, 22.508], [8.264, 2.4, 24.452], [8.04, 7.424, 20.308], [8.869, 9.377, 20.694], [3.878, 5.893, 20.797], [1.725, 7.642, 24.093], [1.724, 4.141, 24.1], [8.233, 4.146, 22.495], [6.354, 9.374, 16.738], [7.562, 7.51, 16.937], [8.233, 0.65, 22.495], [6.974, 0.647, 24.077], [9.48, 5.904, 20.84], [3.147, 0.531, 20.395], [8.264, 9.397, 24.445], [3.041, 4.129, 20.325], [3.948, 2.41, 20.919], [8.163, 0.824, 20.309], [2.981, 4.134, 22.516], [0.574, 9.394, 24.521], [4.39, 9.392, 22.986], [1.103, 4.178, 19.808], [1.726, 0.642, 24.095], [9.32, 0.975, 18.509], [0.261, 7.647, 22.699], [8.135, 4.161, 20.448], [5.825, 9.396, 24.507], [8.265, 5.9, 24.447], [1.761, 1.467, 19.28], [8.235, 7.644, 22.492], [3.766, 8.1, 18.462], [6.94, 5.665, 20.229], [5.503, 0.646, 22.692], [0.138, 2.544, 18.9], [5.291, 9.41, 18.484], [9.233, 5.073, 10.36], [10.214, 10.474, 10.03], [6.39, 5.779, 14.133], [6.007, 3.816, 17.814], [8.462, 1.876, 12.895], [1.016, 2.71, 17.126], [4.457, 2.624, 16.344], [10.114, 8.035, 13.933], [7.546, 1.536, 15.664], [1.481, 8.716, 15.497], [5.139, 1.017, 14.86], [3.23, 6.54, 16.404], [0.657, 9.255, 18.017], [1.242, 3.948, 12.292], [6.857, 0.289, 18.864], [9.842, 4.29, 15.688]]}, "structure_after_r2SCAN": {"cell_angstrom": [10.5, 10.5, 30.0], "elements": "O O O O O Si Si O Si Si Si O Si Si O O O Si O Si Si O O Si Si Si O O O O O Si O O O O O O O O Si O O O Si O O O O O O O O Si O O O Si Si O Si Si Si O Si O Si O O O O O Hf O O O Hf O Hf O O O O O O O Hf O O O Hf Hf O O O O Hf O O O O O O Hf Hf O Hf O Hf O O Hf O O Hf Hf O O Hf O Hf O Hf O Hf O Hf O O Hf O Hf O O Hf O O O O O O O Hf Hf O O Sr Ba Ba O O Ba O O Sr Ba Ba O O Ba", "tags": "1010110000001111001011010011000100110011101000010101110010110100101101102112222212121122122122212121111111122221112221122112111222121212212112111111111111111111", "positions_angstrom": [[7.806, 7.09, 11.976], [6.463, 9.793, 5.476], [1.606, 6.452, 12.971], [7.145, 3.904, 5.857], [5.648, 3.242, 13.701], [9.306, 1.017, 9.208], [5.062, 9.721, 6.314], [4.737, 3.018, 6.4], [2.286, 0.317, 6.394], [1.471, 7.931, 7.663], [6.609, 5.971, 8.749], [3.157, 4.156, 8.13], [4.301, 3.297, 12.88], [2.211, 5.267, 12.146], [1.192, 8.214, 9.223], [3.016, 2.501, 13.574], [5.326, 6.929, 8.375], [5.747, 4.28, 6.592], [4.234, 8.677, 15.052], [3.699, 2.698, 7.59], [0.291, 8.991, 10.294], [0.179, 2.357, 14.064], [3.79, 0.089, 5.758], [1.42, 2.498, 13.09], [8.681, 3.822, 6.425], [6.807, 9.943, 8.743], [1.288, 9.191, 11.558], [3.758, 4.845, 12.68], [4.597, 8.189, 6.204], [6.177, 4.528, 8.143], [0.676, 4.201, 8.769], [3.745, 1.862, 10.259], [8.748, 3.639, 8.045], [8.982, 10.395, 5.537], [2.38, 5.367, 10.49], [6.741, 5.67, 10.308], [1.889, 9.407, 7.105], [8.011, 6.479, 8.029], [9.549, 2.417, 10.038], [9.448, 8.161, 10.598], [2.155, 4.184, 9.415], [4.516, 2.015, 8.809], [3.342, 0.349, 10.757], [9.978, 0.842, 7.753], [9.97, 1.032, 6.137], [5.452, 10.163, 7.853], [8.366, 7.775, 5.714], [2.377, 2.719, 10.09], [2.732, 6.909, 7.411], [1.278, 1.216, 12.092], [0.962, 0.732, 5.53], [2.826, 0.325, 15.838], [7.674, 0.78, 9.202], [2.859, 9.469, 14.914], [9.45, 2.54, 5.778], [2.49, 1.681, 7.267], [8.115, 9.728, 12.359], [7.912, 9.303, 6.055], [7.985, 8.597, 11.263], [6.861, 8.965, 10.073], [9.066, 6.73, 6.769], [8.021, 5.554, 11.318], [4.341, 6.862, 7.065], [4.889, 5.607, 6.16], [2.255, -0.056, 11.938], [9.337, 5.275, 6.087], [9.69, 3.896, 9.332], [2.942, 10.064, 13.335], [0.046, 7.358, 7.099], [4.616, 2.544, 11.439], [7.975, 4.572, 12.554], [7.828, 9.237, 7.689], [9.774, 9.324, 22.697], [3.668, 3.721, 18.193], [4.618, 9.35, 20.465], [0.387, 0.574, 22.418], [7.106, 7.574, 23.788], [5.954, 2.324, 24.228], [4.515, 2.322, 22.708], [3.146, 9.316, 24.17], [2.028, 9.389, 20.156], [0.702, 5.824, 24.233], [9.305, 4.028, 18.31], [5.955, 5.827, 24.228], [6.14, 6.149, 16.417], [9.711, 2.278, 20.537], [7.107, 4.075, 23.793], [3.145, 5.819, 24.181], [6.808, 7.997, 18.768], [0.388, 4.072, 22.421], [9.772, 2.324, 22.7], [3.165, 7.711, 20.048], [3.109, 0.572, 22.222], [5.635, 4.072, 22.412], [3.146, 2.315, 24.186], [0.826, 5.76, 16.761], [9.773, 5.824, 22.696], [8.433, 6.581, 15.131], [0.703, 2.322, 24.237], [1.574, 6.949, 19.205], [7.179, 2.491, 19.92], [4.185, 0.507, 18.299], [9.074, 9.108, 16.296], [3.079, 1.905, 17.121], [0.215, 5.709, 18.582], [9.123, 7.02, 18.208], [8.037, 0.168, 16.818], [5.636, 7.57, 22.402], [4.518, 5.82, 22.707], [3.112, 7.56, 22.222], [8.394, 2.328, 24.165], [8.184, 7.352, 20.037], [9.037, 9.304, 20.408], [4.013, 5.818, 20.518], [1.855, 7.57, 23.807], [1.853, 4.069, 23.813], [8.362, 4.074, 22.208], [6.464, 9.322, 16.494], [7.648, 7.463, 16.717], [8.362, 0.578, 22.208], [7.103, 0.575, 23.791], [9.624, 5.831, 20.554], [3.25, 0.462, 20.123], [8.394, 9.325, 24.158], [3.164, 4.069, 20.041], [4.056, 2.344, 20.626], [8.315, 0.755, 20.032], [3.11, 4.062, 22.229], [0.704, 9.322, 24.235], [4.519, 9.32, 22.699], [1.228, 4.106, 19.526], [1.855, 0.57, 23.809], [9.448, 0.908, 18.223], [0.39, 7.575, 22.413], [8.276, 4.087, 20.162], [5.955, 9.324, 24.221], [8.394, 5.828, 24.16], [1.85, 1.354, 18.995], [8.365, 7.572, 22.206], [3.91, 8.018, 18.199], [7.091, 5.591, 19.933], [5.633, 0.574, 22.406], [0.266, 2.49, 18.598], [5.407, 9.347, 18.27], [9.255, 5.092, 10.328], [10.194, 10.46, 10.015], [6.378, 5.753, 13.985], [6.132, 3.733, 17.558], [8.385, 1.867, 12.839], [1.164, 2.702, 16.867], [4.666, 2.376, 16.163], [10.161, 8.011, 13.842], [7.652, 1.443, 15.429], [1.592, 8.587, 15.347], [5.28, 0.716, 14.706], [3.282, 6.493, 16.183], [0.757, 9.22, 17.826], [1.272, 3.923, 12.314], [6.987, 0.212, 18.624], [9.881, 4.289, 15.433]]}, "run_times": ["melt and quench of 2 cells with the learned potential PET-MAD, 64 runs (160 atoms): 3,698 to 8,943 s each on 4 vCPUs (AMD EPYC, Intel Xeon).", "r²SCAN relaxation, 128 runs (160 atoms): 133 to 767 s each on 16 vCPUs (AMD EPYC, Intel Xeon).", "HSE06 single point, 4 runs (160 atoms): 456 to 1,087 s each on 16 vCPUs (AMD EPYC, Intel Xeon)."]}